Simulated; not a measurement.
{"formula": "Cr3Si", "space_group": "Pm-3n", "property": "the elastic constants, and the bulk, shear and Young's moduli", "method": {"name": "small strains, starting from the crystal as relaxed in r²SCAN+rVV10", "program": "our DFT code", "run_in": "r²SCAN+rVV10", "as_run": ["Our DFT code strained the relaxed crystal, in r²SCAN+rVV10."], "in_general": "The cell is strained slightly along each independent direction, its atoms are relaxed, and the elastic constants are read from the stresses, in the ground state's own method and magnetic order. The moduli are Hill's means for a dense polycrystal at 0 K. They say how a perfect crystal gives at first, and nothing of when it yields or breaks. Our DFT code, VASP or ABINIT gives the forces and stresses, and our own scripts fit the constants to them. Outside our DFT code they also relax the atoms, and they correct VASP's stress for its cutoff."}, "notes": ["Our DFT code strained the relaxed crystal, in r²SCAN+rVV10."], "caution": "Some of these results are doubtful; see the notes after them.", "structure": {"cell": {"a": 4.491}, "sites": [["Cr", "6c", 0.25, 0, 0.5], ["Si", "2a", 0, 0, 0]], "relaxed_in": "r²SCAN+rVV10", "starting_structure": "a measured one from the Crystallography Open Database"}, "values": {"bulk_modulus_in_GPa": 161, "shear_modulus_in_GPa": 166, "Young's_modulus_in_GPa": 371}, "notes_on_the_results": {"notes": ["Elastic constants in GPa (atoms relaxed under strains of about 2%, averaged over magnetic domains): C₁₁ = 410, C₁₂ = 36.4, C₄₄ = 154.", "A polycrystal, by Hill's mean: bulk modulus 161 GPa, shear modulus 166 GPa, Young's modulus 371 GPa, Poisson's ratio 0.12.", "The constants are rough, as the moments change abruptly under strain."], "on_the_method": {"caveats": ["The constants are rough, as the moments change abruptly under strain."]}}, "run_times": {"this_calculation": ["Our DFT code, r²SCAN+rVV10 relaxation in a fixed cell for the elastic constants, 7 runs (8 atoms, 15×15×15 k-mesh, spin-polarised): from 3.4 min (3 steps) to 22 min (4 steps) on 16 vCPUs, summing to 1.7 h."]}}